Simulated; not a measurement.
{"formula": "MnCoZn", "space_group": "P3m1", "property": "optical response and colour of a metal", "method": {"name": "r²SCAN", "program": "dft", "known_error": "In our tests on 21 metals, its reflectance near 633 nm missed the measured one by 4 percentage points in the median, but by 19 to 28 in copper, TiN and AuAl₂, and in an earlier test by 38 in VN."}, "notes": ["The spectrum is that of independent particles, without local fields or spin–orbit coupling. The free electrons' damping isn't calculated, but taken as 0.1 eV. The transitions between bands are smeared by 0.1 eV, and their lifetimes, which would smooth peaks and dips, are left out.", "A reflectance is a flat surface's at normal incidence, and the colour is that of its mirror reflection in daylight. They and ε are means over polarisations. The film is free-standing and has that mean ε, and the sunlight is AM1.5G. The sphere is far smaller than the wavelength, and a value for a range is a mean over photon energy. The dip is the lowest clear local minimum from 390 to 750 nm, and its place is only rough.", "These are the figures of the magnetic order that is given, and can change much with that order. The plasma energy and colour can be far off if the moments are false.", "The lowest plasmon is taken as the first energy at which ε₁ rises through zero with an ε₂ under 2, or under 5 if that zero is sharp. The strongest peak of energy loss can lie far higher. Over 8 eV ε₁ often grazes zero, so the plasmon can be many eV wide, and another zero could have counted. Its energy hasn't been tested against measurement.", "The remaining notes are on the crystal's structure and ground state.", "r²SCAN puts the magnetic metals Cr, Fe and Co too low in energy beside many of their compounds, so one that has been made can seem unstable, most of all where that element is among its competing phases.", "r²SCAN can give a metal moments that are too large, or that the real one lacks, and can choose the wrong order.", "r²SCAN's large moments on Mn made several metals' volumes over 5% too large in our tests."], "structure": {"cell": {"a": 4.143, "c": 2.569}, "sites": [["Mn", "1a", 0, 0, 0], ["Co", "1b", "1/3", "2/3", 0.303], ["Zn", "1c", "2/3", "1/3", 0.6127]], "relaxed_in": "r²SCAN", "starting_structure": "a calculated one from the Alexandria database"}, "values": {"unscreened_plasma_energy_of_free_electrons_eV": 6.01, "least_unscreened_plasma_energy_over_polarisations_eV": 5.1, "polarisation_of_plasmon_and_onset": "across c", "lowest_plasmon_eV": 14.8, "interband_onset_eV": null, "reflectance_percent": {"450 nm": 51, "550 nm": 51, "633 nm": 53, "650 nm": 53}, "permittivity_at_633_nm": {"ε1": -1.7, "ε2": 18}, "dip_in_reflectance": {"wavelength_nm": 520, "reflectance_percent": 49}, "interband_ε2": {"0.5 eV": 17, "0.75 eV": 23, "1 eV": 31, "1.25 eV": 16, "1.5 eV": 15, "2 eV": 17, "3 eV": 11, "5 eV": 7.4}, "plasmonic_quality_−ε1/ε2_at_633_nm": 0.1, "colour_CIELAB": {"L*": 77, "a*": 2, "b*": 1, "C*": 2}, "sunlight_absorbed_by_an_opaque_piece_percent": 39, "daylight_through_a_10_nm_film_percent": 28, "width_of_hyperbolic_range_eV": 0.0, "absorption_of_a_small_sphere_in_water_um2_per_um3": {"400 to 700 nm": 18, "700 to 1350 nm": 6.8}, "mean_interband_ε2_from_800_to_2500_nm": 21}, "ground_state": {"method": "r²SCAN", "program": "dft", "energy_above_hull_meV_per_atom": 113, "magnetic_order": "ferromagnetic"}, "notes_on_the_results": {"notes": ["The free electrons' plasma energy is 6.01 eV (6.4 across c and 5.1 along c). The plasmon is given for light polarised across c, where the crystal conducts best. That polarisation's ε₁ first rises through zero at 2.31 eV, but with an ε₂ of 14 that is too damped to count as a plasmon. The lowest zero that is sharp, or has little loss, is the plasmon at 14.80 eV.", "Up to 8 eV, the mean ε₂ of the transitions between bands has a local peak of 31 at 0.9 eV. For light polarised across c, the ε₂ of the transitions between bands is already over 1 at 0.3 eV, the lowest energy that is looked at, so no onset is given. A clear window, in which it stays under 1 just above the plasmon, is looked for only where the plasmon lies under 5 eV.", "At 633 nm, depending on the polarisation, it reflects 51% across c and 58% along c, a contrast of 7 points.", "The absorption of a small sphere of it in water has no strong, clear peak between 0.5 and 5 eV, but rises to 69 μm² per μm³ by 5 eV. The sphere's plasmon needs ε₁ near −3.5 and a small ε₂.", "From 2.53 eV to 3.13 eV, ε₁ is negative for one polarisation and positive for another, and that is the widest of several such stretches. But to count as hyperbolic it has to be larger in size than ε₂ in both, and no such range is 0.05 eV wide. Within that stretch it comes nearest at 3.00 eV, where ε is −2.0 + 10i across c and 2.4 + 14i along c."]}, "run_times": {"this_property": ["r²SCAN single point with independent-particle optics (3 atoms, 6,561 k-points, 49 bands, k·p interpolation between the k-points, spin-polarised): 3.8 min on 4 vCPUs (Intel Xeon)."]}}